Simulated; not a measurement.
{"step": "Cu(CH3N(CH3)CH2C(CH3)O)* → Cu* + CH3N(CH3)CH2C(CH3)O*", "face": "η₂-CuAl(001)", "about": "Part of a network of reactions for the thermal atomic layer deposition of CuAl on itself. The slab was cut from the crystal at rev-vdW-DF2's lattice (a = 12.064, b = 4.085, c = 6.914 Å), and is 11.3 Å thick, with its lowest 70% of atoms held and Al and Cu outermost. That cell is monoclinic, with β = 124.9°. In rev-vdW-DF2 it had the lowest surface energy of 43 endings of 6 low-index faces that aren't polar, each in its smallest cell, at chemical potentials midway between those of the film's equilibria with its two neighbouring solids. In rev-vdW-DF2's tests of this slab with Cl, CO and an adatom, a finer k-mesh than the energies' moved an energy of adsorption by up to 0.02 eV (1.6%), a wider cell (where the site was the same) by 0.01 eV (1.1%), and more held layers by 0.05 eV (3.6%), where the percentages are of those energies' mean size. The film is taken to be this form of the crystal, though it may grow in another, or be amorphous.", "method": "Plane-wave PAW DFT in our DFT code. rev-vdW-DF2 made the structures and vibrations, from starts that learned potentials proposed, and r²SCAN+rVV10, optB88-vdW and RPBE are single points on those structures. optB88-vdW is close kin to rev-vdW-DF2, so their agreement shows little, and RPBE has no dispersion, so it binds large fragments too weakly. A star marks what is adsorbed. Each fragment is alone in its cell on a clean face, where a film that grows is crowded and rough. Energies are electronic, with no zero-point energy unless they say so. The slab is Al60Cu55, with its lowest 80 atoms held, in a cell of 1.23 nm² by 30 Å, with a dipole correction. Its k-mesh is 2×2 shifted for structures and 3×3 shifted for energies, which are extrapolated from a Gaussian smearing of 0.2 eV. Each energy had a search for lower electronic states. rev-vdW-DF2's also tested for a magnet, and the other methods have spin only where it found one. Wavenumbers are with the slab held still, so by the reduced mass the stretch of a bond to one of its atoms is too low, by up to about half where that atom is much the lighter. Reactants and products are each at their lowest found, and apart, from runs that aren't among those timed here. Atoms count as bonded within 1.22 times the sum of their covalent radii plus 0.1 Å, and hollows of different stacking aren't told apart.", "search": "The learned potential PET-MAD began 32 scans, and refined the lowest, which it also tried at 24 other places. Another learned potential climbed from 32 copies of the lowest tops. DFT tried 2 of the lowest paths, and a lower one may exist. Moves between sites and conformers are taken to be faster than the step. One calculator jumped between all these structures, which is the likely cause of any warning on its trajectory's energy.", "known_errors": ["Against 15 barriers of small molecules on Ru, Rh, Ir and NiAl, derived from measurements (three are those of functionals that match molecular beams, one of them RPBE), the mean absolute error was 0.41 eV (46% of the mean size) in rev-vdW-DF2, 0.50 (55%) in r²SCAN+rVV10, 0.35 (39%) in optB88-vdW and 0.16 (18%) in RPBE. On average rev-vdW-DF2 put the 7 from the gas 0.56 eV (77%) too low, the 5 splittings on the surface 0.29 eV (31%) too low and the 3 recombinations 0.28 eV (22%) too high. In rev-vdW-DF2, 29 differences between them of over 0.2 eV (0.87 on average) were 58% off, and 86% had the right sign. So rev-vdW-DF2 missed our pass mark (0.2 eV and 25%, with differences under 50% off and 85% right in sign). RPBE met it. Trends between faces are barely tested. No measured case had a halogen, a precursor or a large ligand, or was on Mo or a silicide.", "In all 26 whole reactions that were checked against tabulated enthalpies (of metal halides, carbonyls and RuO₄), all four methods put the way from the gaseous precursor to the film too far uphill, by a mean 1.6 to 1.9 eV a molecule (47% to 57% of the mean size). Their spread doesn't show this error, and how it's shared among the steps is unknown.", "A random 162 steps were searched again on PET-MAD alone, about three times as hard and from another seed. In rev-vdW-DF2 its top was over 0.1 eV lower (about 14% of a typical barrier) in 24, and that much higher in 11. Only 10 of the lower ones were converged saddles that lead to the products, and those were at most 0.5 eV lower.", "As a test of the program alone, VASP made r²SCAN+rVV10 single points on the same structures for 1099 steps of smaller fragments without spin. Its barriers differed from our DFT code's by a mean 0.004 eV (0.6% of their mean size), and by at most 0.03."], "outcome": "The top is a saddle that was converged on DFT's forces, with a negative curvature along its mode. DFT relaxations from its two sides gave the structures before and after it. Those could stop at 0.05 eV/Å, so either may be a shelf and no true minimum.", "top_above_the_reactants_eV": {"rev-vdW-DF2": 0.62, "r²SCAN+rVV10": 0.78, "optB88-vdW": 0.57, "RPBE": 0.66, "range": "0.21 eV, 32% of their mean size (0.21 eV without RPBE)"}, "reaction_energy_eV": {"rev-vdW-DF2": -0.12, "r²SCAN+rVV10": 0.07, "optB88-vdW": -0.2, "RPBE": -0.02, "range": "0.27 eV, 263% of their mean size (0.27 eV without RPBE)", "signs": "differ"}, "rates": {"about": "By transition-state theory, at kT/h over the highest in free energy of the top and the two sides, with no tunnelling, diffusion or count of equivalent paths. Where two fragments meet, a constant is per site, and is to be multiplied by both coverages. The adsorbate's atoms vibrate harmonically on a rigid slab, with imaginary modes and those under 50 cm⁻¹ raised to that, which understates the entropy of what is loosely bound.", "°C": [200, 300, 400], "forward": {"rev-vdW-DF2_zero_point_change_to_the_top_eV": -0.04, "rev-vdW-DF2_prefactor_over_the_top_at_300_°C_per_s": "2.9e+12", "log10_rate_constant_per_s": {"rev-vdW-DF2": [6.2, 7.3, 8.1], "r²SCAN+rVV10": [4.6, 6.0, 7.0], "optB88-vdW": [6.8, 7.8, 8.5], "RPBE": [5.8, 7.0, 7.8], "range": [2.2, 1.8, 1.5], "range_without_RPBE": [2.2, 1.8, 1.5]}}, "backward": {"rev-vdW-DF2_zero_point_change_to_the_top_eV": -0.04, "rev-vdW-DF2_prefactor_over_the_top_at_300_°C_per_s": "8.4e+12", "log10_rate_constant_per_s": {"rev-vdW-DF2": [5.4, 6.7, 7.7], "r²SCAN+rVV10": [5.9, 7.1, 8.0], "optB88-vdW": [5.2, 6.6, 7.5], "RPBE": [6.0, 7.3, 8.1], "range": [0.8, 0.7, 0.6], "range_without_RPBE": [0.7, 0.5, 0.5]}}}, "in_rev-vdW-DF2": {"apart": {"Cu(CH3N(CH3)CH2C(CH3)O)*": "Cu to 3 Al and 2 Cu; C to 1 Al; O to 1 Al", "Cu*": "Cu to 3 Al and 2 Cu", "CH3N(CH3)CH2C(CH3)O*": "C to 1 Al; O to 1 Al; N to 1 Al"}, "along_the_path": {"before": {"eV_against_the_top_on_the_structures_mesh": -0.65, "parting_Cu1–N11_Å": 2.02, "bonded": "Cu to 3 Al and 2 Cu; C to 1 Al; O to 1 Al"}, "top": {"eV_against_the_top_on_the_structures_mesh": 0.0, "parting_Cu1–N11_Å": 2.66, "bonded": "Cu to 3 Al and 2 Cu; C to 1 Al; O to 1 Al"}, "after": {"eV_against_the_top_on_the_structures_mesh": -0.29, "parting_Cu1–N11_Å": 3.17, "bonded": "Cu to 3 Al and 2 Cu; C to 1 Al; O to 1 Al; N to 1 Al"}}, "at_the_top": {"bonds_to_the_slab_Å": {"Cu1–Cu(s)": [2.46, 2.59], "Cu1–Al(s)": [2.47, 2.49, 2.5], "C6–Al(s)": [2.1], "O7–Al(s)": [1.76]}, "own_bonds_Å": {"C2–C6": 1.53, "C6–O7": 1.44, "C6–C8": 1.55, "C8–N11": 1.49, "N11–C12": 1.47, "N11–C16": 1.47}, "bader_charge_e": -2.06, "bader_charges_e": {"Cu1": -0.6, "C2": 0.02, "C6": -0.07, "O7": -1.32, "C8": 0.28, "N11": -0.97, "C12": 0.31, "C16": 0.3}, "work_function_eV": {"clean": 4.09, "with_it": 3.85}, "d_band_centre_of_the_bonded_atoms_when_clean_eV": -3.59, "largest_move_of_a_slab_atom_Å": 0.61, "wavenumbers_cm-1": "30 64 92 115 127 149 157 163 181 202 247 261 286 294 324 350 387 404 466 527 599 822 854 890 910 978 1015 1023 1070 1076 1104 1146 1161 1219 1267 1332 1348 1385 1401 1413 1415 1418 1428 1433 1438 1448 2792 2862 2869 2897 2918 2958 2959 2965 2998 3005 3010", "structure_Å": "Cu1 0.00 0.00 1.11; C2 5.37 -0.79 3.04; H3 5.50 -1.42 3.94; H4 5.03 0.21 3.35; H5 6.36 -0.66 2.57; C6 4.41 -1.46 2.06; O7 5.00 -2.74 1.76; C8 3.06 -1.81 2.74; H9 2.69 -2.74 2.26; H10 3.28 -2.08 3.80; N11 1.91 -0.86 2.74; C12 2.30 0.46 3.25; H13 3.00 0.94 2.56; H14 1.41 1.10 3.32; H15 2.77 0.38 4.25; C16 0.86 -1.44 3.59; H17 -0.02 -0.77 3.61; H18 0.55 -2.41 3.19; H19 1.22 -1.58 4.63; Cu(s) -0.18 -0.11 -1.35; Al(s) 1.01 1.98 -0.01; Cu(s) -1.25 -1.97 -0.02; Al(s) -2.28 0.34 0.15; Al(s) 1.29 -1.78 -0.01; Al(s) 4.44 -0.35 0.28; Al(s) 4.80 -3.68 0.29"}}, "doubts": ["Some of these results are doubtful; see the notes after them."], "notes_on_the_results": {"doubts": ["On a rigid slab the saddle has no imaginary mode, so its lowest one is left out of the rates."]}, "run_times": ["a search for a fragment's poses with the learned potential PET-MAD (134 atoms): 907 s on 16 vCPUs (AMD EPYC).", "a search for a step's saddles with the learned potential PET-MAD (134 atoms): 1,357 s on 16 vCPUs (AMD EPYC).", "rev-vdW-DF2 search for a saddle and its ends in our DFT code, with the learned potential PET-MAD choosing the steps (134 atoms): 2,391 s on 16 vCPUs (Intel Xeon).", "rev-vdW-DF2 relaxation of a slab in our DFT code (115 atoms): 109 s on 16 vCPUs (Intel Xeon).", "rev-vdW-DF2 single point on a slab in our DFT code, with a search for lower electronic states, 3 runs (115 to 134 atoms): 36 to 521 s each on 16 vCPUs (AMD EPYC).", "r²SCAN+rVV10 single point on a slab in our DFT code, with a search for lower electronic states, 2 runs (115 to 134 atoms): 228 to 452 s each on 16 vCPUs (AMD EPYC, Intel Xeon).", "optB88-vdW single point on a slab in our DFT code, with a search for lower electronic states, 2 runs (115 to 134 atoms): 88 to 135 s each on 16 vCPUs (AMD EPYC, Intel Xeon).", "RPBE single point on a slab in our DFT code, with a search for lower electronic states, 2 runs (115 to 134 atoms): 62 to 85 s each on 16 vCPUs (AMD EPYC).", "searches for saddles and their ends with a learned potential, and not DFT (134 atoms): 30 s on one shared H100.", "rev-vdW-DF2 force constants of an adsorbate by finite differences in our DFT code, 4 runs (134 atoms): 652 to 1,368 s each on 16 vCPUs (AMD EPYC)."]}